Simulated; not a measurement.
{"conductor": "MoP (WC type)", "space_group": "P-6m2 (187)", "shape": "a free-standing (10-10) film whose faces are the two unlike sides of one cut, with the upper ending in P", "atoms_in_the_bare_cut's_repeat": "Mo4P4", "cover_on_the_upper_face": "F", "nominal_thickness_nm_at_r²SCAN's_lattice": 1.12, "series": ["The (10-10) films of MoP (WC type) whose faces are the two unlike sides of one cut, with the upper ending in P, with F on the upper face", "Covers on the 1.12 nm (10-10) film of MoP (WC type) whose faces are the two unlike sides of one cut, with the upper ending in P"], "about": "The ballistic conductance counts the channels that are open along the current, with the atoms at rest. It's the most that this perfect periodic structure could pass, with ideal contacts, and isn't a resistivity: a real line conducts far less once it's longer than a mean free path, and roughness can scatter its surface's states most.", "method": "Plane-wave PAW DFT in VASP, in r²SCAN, PBEsol, RPBE and PBEsol+SOC, at 450 eV, with the datasets F, P and Mo_pv, about 13 Å of vacuum and no dipole correction. The structure is r²SCAN's, and in PBEsol and RPBE it's scaled evenly to that method's own bulk volume, without being relaxed again. PBEsol+SOC adds spin–orbit coupling to PBEsol's converged potential, without further self-consistency. The self-consistent run, which gives the work function, has a Gaussian smearing of 0.06 eV, and k-points that span 60 Å or more. In its fixed potential we took the bands and their slopes at 1514 k-points in r²SCAN, on a mesh that is 3 times as fine near the Fermi level. Our own script then continued each level linearly across its cell of that mesh, found the chemical potential at 300 K, and averaged the number of open channels over the electrons' energies. The bulk's values are calculated likewise, along the same direction. The nominal thickness is that of a layer that holds the conductor's atoms at the bulk's mean volume for an atom. The adsorption energy is over the bare film and half of a molecule of F2, at 0 K and with no zero-point energy, so a negative one binds. 1 fΩ m² is 10⁻¹⁵ Ω m², and one quantum is 77.5 µS.", "structure_found_by": "It's a flat cut through the crystal. It keeps r²SCAN's bulk lattice along its plane, in the shortest repeat. PBEsol relaxed all its atoms, both as cut and from a shaken start with no symmetry. The shaken one ended no lower, to within 5 meV, so r²SCAN then relaxed the other. Longer repeats and other packings weren't searched, so it needn't be the lowest form, and a real film might reconstruct or break up. One F atom in each repeat was then set on the upper face at 6 places in turn, and the whole film was shaken and relaxed in PBEsol. Those ended up to 1.16 eV apart, and r²SCAN relaxed the lowest, in any symmetry that it nearly had and that cost it no energy. Other coverages, other orders and starts beneath the face weren't tried. The cover has one atom in each repeat of the bare film, or 9.7 per nm². It's perfectly ordered, so it changes the bands but scatters nothing. Its atoms lie 3.2 Å apart, in rows that are 3.2 Å apart and run at 0° to [0001] and 90° to [1-210]. r²SCAN's relaxation has 0.1 eV of smearing, and k-points that span 40 Å or more. With those it also tried a start with parallel moments and one with mixed signs. No moment of 0.1 μB stayed that lowers the cell by 3 meV, so the final runs start with no spin.", "tests": "Our sums gave free electrons' exact conductance within 1% in one, two and three dimensions, but they can miscount at a node or a small gap, usually upwards, unless the mesh there is very fine. Several metals' bulk conductances are within about 1% of those that a second code, our DFT code, gave by another method, and CoSi's and CuAl2's within 3%. A finer mesh moved most tested bulks' by at most about 1%. In seven films, of Cu, Ru, Mo, NiAl, MoP, CoSi and NbAs, a cutoff of 600 eV, 5 Å more vacuum, denser k-points or a finer mesh for the bands moved r²SCAN's conductance by at most 1.1%, its excess energy by 0.4% and its work function by 0.03 eV (0.7%). ", "lab_check": "The conductance hasn't been checked against measurements. The work functions missed our check, on 24 clean faces of ten elements, in films of 1.5 nm or more, against Derry, Kern and Worth's recommended values (as arXiv:1902.07811 quotes them). On average r²SCAN's were 0.28 eV (5.9%) off, PBEsol's 0.20 eV (4.2%) and RPBE's 0.41 eV (8.7%), mostly too low, where our mark was 5%. Their changes between faces were 38 to 43% off, against a mark of 35%, though about 89% had the right sign.", "results": {"r²SCAN": {"ballistic_conductance_along": {"[0001]": {"in_quanta_of_2e2_over_h_per_nm_of_width": 7.19, "per_area_of_the_cross_section_per_fOhm_m2": 0.497, "the_bulk's_per_fOhm_m2": 0.734, "over_the_bulk's": 0.677, "over_the_bare_film's": 0.889, "quanta_with_the_chemical_potential_shifted_by_eV": {"-0.2": 9.7, "-0.1": 7.46, "+0.1": 7.48, "+0.2": 7.52}, "conductivity_over_the_bulk's_if_all_states_had_one_lifetime": 0.398}, "[1-210]": {"in_quanta_of_2e2_over_h_per_nm_of_width": 7.49, "per_area_of_the_cross_section_per_fOhm_m2": 0.518, "the_bulk's_per_fOhm_m2": 0.6, "over_the_bulk's": 0.863, "over_the_bare_film's": 0.951, "quanta_with_the_chemical_potential_shifted_by_eV": {"-0.2": 8.51, "-0.1": 7.74, "+0.1": 7.72, "+0.2": 7.81}, "conductivity_over_the_bulk's_if_all_states_had_one_lifetime": 0.607}}, "density_of_states_at_the_chemical_potential_per_eV_and_atom_of_the_conductor": 0.529, "the_bulk's_density_of_states": 0.369, "mean_of_the_two_faces'_work_functions_eV": 5.05, "adsorption_energy_eV_per_atom": -3.32}, "PBEsol": {"lengths_scaled_by": 0.993, "ballistic_conductance_along": {"[0001]": {"in_quanta_of_2e2_over_h_per_nm_of_width": 7.63, "per_area_of_the_cross_section_per_fOhm_m2": 0.531, "the_bulk's_per_fOhm_m2": 0.758, "over_the_bulk's": 0.7, "over_the_bare_film's": 0.881, "quanta_with_the_chemical_potential_shifted_by_eV": {"-0.2": 10.1, "-0.1": 7.99, "+0.1": 7.76, "+0.2": 7.92}, "conductivity_over_the_bulk's_if_all_states_had_one_lifetime": 0.418}, "[1-210]": {"in_quanta_of_2e2_over_h_per_nm_of_width": 7.77, "per_area_of_the_cross_section_per_fOhm_m2": 0.541, "the_bulk's_per_fOhm_m2": 0.628, "over_the_bulk's": 0.861, "over_the_bare_film's": 0.948, "quanta_with_the_chemical_potential_shifted_by_eV": {"-0.2": 8.85, "-0.1": 8.1, "+0.1": 8.08, "+0.2": 8.3}, "conductivity_over_the_bulk's_if_all_states_had_one_lifetime": 0.607}}, "density_of_states_at_the_chemical_potential_per_eV_and_atom_of_the_conductor": 0.538, "the_bulk's_density_of_states": 0.384, "mean_of_the_two_faces'_work_functions_eV": 5.12, "adsorption_energy_eV_per_atom": -3.27}, "RPBE": {"lengths_scaled_by": 1.0061, "ballistic_conductance_along": {"[0001]": {"in_quanta_of_2e2_over_h_per_nm_of_width": 7.5, "per_area_of_the_cross_section_per_fOhm_m2": 0.515, "the_bulk's_per_fOhm_m2": 0.737, "over_the_bulk's": 0.699, "over_the_bare_film's": 0.887, "quanta_with_the_chemical_potential_shifted_by_eV": {"-0.2": 9.93, "-0.1": 7.89, "+0.1": 7.66, "+0.2": 7.67}, "conductivity_over_the_bulk's_if_all_states_had_one_lifetime": 0.412}, "[1-210]": {"in_quanta_of_2e2_over_h_per_nm_of_width": 7.62, "per_area_of_the_cross_section_per_fOhm_m2": 0.524, "the_bulk's_per_fOhm_m2": 0.604, "over_the_bulk's": 0.867, "over_the_bare_film's": 0.956, "quanta_with_the_chemical_potential_shifted_by_eV": {"-0.2": 8.57, "-0.1": 7.94, "+0.1": 7.94, "+0.2": 8.01}, "conductivity_over_the_bulk's_if_all_states_had_one_lifetime": 0.614}}, "density_of_states_at_the_chemical_potential_per_eV_and_atom_of_the_conductor": 0.583, "the_bulk's_density_of_states": 0.408, "mean_of_the_two_faces'_work_functions_eV": 4.92, "adsorption_energy_eV_per_atom": -2.97}, "PBEsol+SOC": {"lengths_scaled_by": 0.993, "ballistic_conductance_along": {"[0001]": {"in_quanta_of_2e2_over_h_per_nm_of_width": 7.55, "per_area_of_the_cross_section_per_fOhm_m2": 0.525, "the_bulk's_per_fOhm_m2": 0.757, "over_the_bulk's": 0.694, "over_the_bare_film's": 0.881, "quanta_with_the_chemical_potential_shifted_by_eV": {"-0.2": 10.1, "-0.1": 8.1, "+0.1": 7.71, "+0.2": 7.85}, "conductivity_over_the_bulk's_if_all_states_had_one_lifetime": 0.414}, "[1-210]": {"in_quanta_of_2e2_over_h_per_nm_of_width": 7.72, "per_area_of_the_cross_section_per_fOhm_m2": 0.538, "the_bulk's_per_fOhm_m2": 0.627, "over_the_bulk's": 0.857, "over_the_bare_film's": 0.952, "quanta_with_the_chemical_potential_shifted_by_eV": {"-0.2": 8.82, "-0.1": 8.09, "+0.1": 8.02, "+0.2": 8.19}, "conductivity_over_the_bulk's_if_all_states_had_one_lifetime": 0.6}}, "density_of_states_at_the_chemical_potential_per_eV_and_atom_of_the_conductor": 0.532, "the_bulk's_density_of_states": 0.385}}, "agreement_on_the_conductance_per_area": {"[0001]": {"range_across_methods_as_percent_of_their_mean": 7, "it_is": "below the bulk's in every method"}, "[1-210]": {"range_across_methods_as_percent_of_their_mean": 4, "it_is": "below the bulk's in every method"}}, "inside_the_film": {"about": "In r²SCAN. The shares of the conductance along [0001] weigh each state by its projections on the atoms' spheres, which favour d orbitals.", "layers": 8, "spacings_of_the_top_layers_in_the_bulk_and_here_A": [[0.934, 1.047], [1.868, 1.845], [0.934, 0.911]], "the_cover": {"atoms_per_nm2": 9.7, "height_over_the_conductor's_highest_atom_A": 1.59, "bonds_within_1.25_times_its_shortest_A": {"P": [1.59]}, "percent_of_the_conductance": 0.9}, "percent_of_the_conductance_by_layer_from_the_top": [["P", 1.6], ["Mo", 31.6], ["P", 2.2], ["Mo", 19.6], ["P", 1.1], ["Mo", 14.4], ["P", 1.7], ["Mo", 27.0]]}, "structure_in_r²SCAN": {"repeat_A": [[3.1801, 0.0, 0.0], [0.0, 3.2359, 0.0]], "currents'_directions": {"[0001]": [1.0, 0.0, 0.0], "[1-210]": [0.0, -1.0, 0.0]}, "atoms_A": [["Mo", 3.193, -1.61, 7.656], ["P", 1.603, 0.008, 8.297], ["Mo", 3.193, 0.008, 10.196], ["P", 1.603, -1.61, 11.164], ["Mo", 3.193, -1.61, 13.054], ["P", 1.603, 0.008, 13.964], ["Mo", 3.193, 0.008, 15.809], ["P", 1.603, -1.61, 16.856], ["F", 1.603, 1.626, 18.45]]}, "run_times": ["r²SCAN relaxation of a bulk crystal, in VASP, 2 runs (2 atoms): 23 to 80 s each on 16 vCPUs (AMD EPYC).", "r²SCAN bands of a bulk crystal, in VASP (2 atoms): 307 s on 16 vCPUs (AMD EPYC).", "PBEsol relaxation of a bulk crystal, in VASP, 2 runs (2 atoms): 12 to 25 s each on 16 vCPUs (AMD EPYC).", "PBEsol bands of a bulk crystal, in VASP (2 atoms): 85 s on 16 vCPUs (Intel Xeon).", "RPBE relaxation of a bulk crystal, in VASP, 2 runs (2 atoms): 9 to 28 s each on 16 vCPUs (AMD EPYC).", "RPBE bands of a bulk crystal, in VASP (2 atoms): 112 s on 16 vCPUs (AMD EPYC).", "PBEsol bands with spin–orbit coupling of a bulk crystal, in VASP (2 atoms): 344 s on 16 vCPUs (AMD EPYC).", "PBEsol relaxation of a film, in VASP, 9 runs (8 to 9 atoms): 37 to 793 s each on 16 vCPUs (AMD EPYC, Intel Xeon).", "r²SCAN relaxation of a film, in VASP, 2 runs (8 to 9 atoms): 517 to 676 s each on 16 vCPUs (Intel Xeon).", "r²SCAN single point of a film, in VASP, 5 runs (8 to 9 atoms): 209 to 658 s each on 16 vCPUs (AMD EPYC, Intel Xeon).", "r²SCAN bands of a film, in VASP, 2 runs (8 to 9 atoms): 3,426 to 5,091 s each on 16 vCPUs (AMD EPYC, Intel Xeon).", "r²SCAN single point of a bulk crystal, in VASP (2 atoms): 281 s on 16 vCPUs (Intel Xeon).", "PBEsol bands of a film, in VASP, 2 runs (8 to 9 atoms): 1,902 to 3,001 s each on 16 vCPUs (AMD EPYC, Intel Xeon).", "PBEsol single point of a bulk crystal, in VASP (2 atoms): 63 s on 16 vCPUs (Intel Xeon).", "RPBE bands of a film, in VASP, 2 runs (8 to 9 atoms): 1,683 to 1,785 s each on 16 vCPUs (AMD EPYC, Intel Xeon).", "RPBE single point of a bulk crystal, in VASP (2 atoms): 49 s on 16 vCPUs (Intel Xeon).", "PBEsol bands with spin–orbit coupling of a film, in VASP, 2 runs (8 to 9 atoms): 7,800 to 8,921 s each on 16 vCPUs (AMD EPYC).", "PBEsol relaxation of a film, in VASP, which ended unfinished, 4 runs (9 atoms): 1,130 to 2,055 s each on 16 vCPUs (AMD EPYC).", "r²SCAN relaxation of a molecule, in VASP, 2 runs (2 atoms): 22 to 31 s each on 16 vCPUs (AMD EPYC).", "r²SCAN single point of a molecule, in VASP (2 atoms): 42 s on 16 vCPUs (AMD EPYC).", "PBEsol single point of a film, in VASP (8 atoms): 131 s on 16 vCPUs (AMD EPYC).", "PBEsol relaxation of a molecule, in VASP, 2 runs (2 atoms): 6 to 47 s each on 16 vCPUs (AMD EPYC).", "PBEsol single point of a molecule, in VASP (2 atoms): 12 s on 16 vCPUs (AMD EPYC).", "RPBE single point of a film, in VASP (8 atoms): 116 s on 16 vCPUs (Intel Xeon).", "RPBE relaxation of a molecule, in VASP, 2 runs (2 atoms): 8 to 17 s each on 16 vCPUs (AMD EPYC).", "RPBE single point of a molecule, in VASP (2 atoms): 12 s on 16 vCPUs (AMD EPYC)."]}